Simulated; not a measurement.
{"formula": "SrZr4(AsO4)6", "space_group": "R-3", "property": "shifts of the vibrations at Γ with pressure", "method": {"name": "harmonic modes at Γ, from force constants by perturbation theory in r²SCAN, in cells with 2% less and more volume, with the shape and atoms relaxed", "program": "The DFT code, with our own scripts for the modes and their slopes", "known_error": "In our tests on 14 insulators without moments, half of 62 measured slopes, all under 10 cm⁻¹ per GPa, were met within 0.4, and nine in ten within 1.1."}, "notes": ["A Grüneisen parameter is −d ln ν/d ln V, and a slope is that times the frequency over the bulk modulus, both at zero pressure and 0 K.", "Under 50 cm⁻¹ neither a Grüneisen parameter nor a slope counts as a value, since a small error in the forces can change them much.", "In our tests, two codes' Grüneisen parameters differed by up to 0.15 for lines above 170 cm⁻¹, and mostly by up to 0.4 for those from 90 to 150, and none under 90 was compared. For a line near 90 cm⁻¹ that pressure softens fast, they were −5.9 and −4.4.", "Polar modes are taken at their transverse frequencies.", "The remaining notes are on the crystal's structure and ground state.", "The gap in r²SCAN is typically 20 to 30% too narrow, by our tests."], "values": {"highest_mode_slope_cm-1_per_GPa": 1.1, "highest_mode_gruneisen_parameter": 0.05, "least_gruneisen_parameter_of_modes_from_50_cm-1": null, "modes": [{"frequency_cm-1": 45, "symmetry": "Eu", "allowed_in": "infrared", "gruneisen_parameter": null, "slope_cm-1_per_GPa": null, "kinetic_energy_and_motion": "Sr 59%, O 31%"}, {"frequency_cm-1": 58, "symmetry": "Eg", "allowed_in": "Raman", "gruneisen_parameter": null, "slope_cm-1_per_GPa": null, "kinetic_energy_and_motion": "O 75%, As 24%"}, {"frequency_cm-1": 85, "symmetry": "Eu", "allowed_in": "infrared", "gruneisen_parameter": -0.5, "slope_cm-1_per_GPa": -0.9, "kinetic_energy_and_motion": "O 49%, As 26%, Sr 22%"}, {"frequency_cm-1": 97, "symmetry": "Ag", "allowed_in": "Raman", "gruneisen_parameter": -0.6, "slope_cm-1_per_GPa": -1.2, "kinetic_energy_and_motion": "Zr 43%, O 35%, As 22%"}, {"frequency_cm-1": 100, "symmetry": "Eg", "allowed_in": "Raman", "gruneisen_parameter": -1.4, "slope_cm-1_per_GPa": -3.0, "kinetic_energy_and_motion": "Zr 53%, As 27%, O 20%"}, {"frequency_cm-1": 104, "symmetry": "Au", "allowed_in": "infrared", "gruneisen_parameter": -2.4, "slope_cm-1_per_GPa": -5.6, "kinetic_energy_and_motion": "O 57%, As 16%"}, {"frequency_cm-1": 110, "symmetry": "Eg", "allowed_in": "Raman", "gruneisen_parameter": -0.6, "slope_cm-1_per_GPa": -1.4, "kinetic_energy_and_motion": "O 68%, As 26%"}, {"frequency_cm-1": 112, "symmetry": "Ag", "allowed_in": "Raman", "gruneisen_parameter": null, "slope_cm-1_per_GPa": null, "kinetic_energy_and_motion": "O 65%, As 30%"}, {"frequency_cm-1": 120, "symmetry": "Au", "allowed_in": "infrared", "gruneisen_parameter": -0.3, "slope_cm-1_per_GPa": -0.8, "kinetic_energy_and_motion": "As 48%, O 48%; shifts AsO₄ groups"}, {"frequency_cm-1": 125, "symmetry": "Eu", "allowed_in": "infrared", "gruneisen_parameter": -0.4, "slope_cm-1_per_GPa": -1.0, "kinetic_energy_and_motion": "Zr 37%, O 28%, As 27%"}, {"frequency_cm-1": 128, "symmetry": "Ag", "allowed_in": "Raman", "gruneisen_parameter": 0.5, "slope_cm-1_per_GPa": 1.4, "kinetic_energy_and_motion": "As 43%, O 35%, Zr 22%; shifts AsO₄ groups"}, {"frequency_cm-1": 144, "symmetry": "Eg", "allowed_in": "Raman", "gruneisen_parameter": 0.4, "slope_cm-1_per_GPa": 1.4, "kinetic_energy_and_motion": "O 49%, Zr 27%, As 23%"}, {"frequency_cm-1": 156, "symmetry": "Au", "allowed_in": "infrared", "gruneisen_parameter": 1.1, "slope_cm-1_per_GPa": 3.7, "kinetic_energy_and_motion": "Sr 60%, O 34%"}, {"frequency_cm-1": 166, "symmetry": "Ag", "allowed_in": "Raman", "gruneisen_parameter": 3.9, "slope_cm-1_per_GPa": 14.3, "kinetic_energy_and_motion": "O 83%; turns AsO₄ groups"}, {"frequency_cm-1": 175, "symmetry": "Eg", "allowed_in": "Raman", "gruneisen_parameter": 0.24, "slope_cm-1_per_GPa": 0.9, "kinetic_energy_and_motion": "O 66%, As 27%"}, {"frequency_cm-1": 180, "symmetry": "Au", "allowed_in": "infrared", "gruneisen_parameter": null, "slope_cm-1_per_GPa": null, "kinetic_energy_and_motion": "O 90%; turns AsO₄ groups"}, {"frequency_cm-1": 183, "symmetry": "Ag", "allowed_in": "Raman", "gruneisen_parameter": 1.29, "slope_cm-1_per_GPa": 5.3, "kinetic_energy_and_motion": "O 65%, As 27%"}, {"frequency_cm-1": 184, "symmetry": "Eu", "allowed_in": "infrared", "gruneisen_parameter": -0.7, "slope_cm-1_per_GPa": -2.9, "kinetic_energy_and_motion": "O 77%, Zr 16%; turns AsO₄ groups"}, {"frequency_cm-1": 201, "symmetry": "Eu", "allowed_in": "infrared", "gruneisen_parameter": -0.18, "slope_cm-1_per_GPa": -0.8, "kinetic_energy_and_motion": "O 61%, As 23%, Zr 16%"}, {"frequency_cm-1": 215, "symmetry": "Au", "allowed_in": "infrared", "gruneisen_parameter": -0.36, "slope_cm-1_per_GPa": -1.7, "kinetic_energy_and_motion": "O 65%, Zr 22%"}, {"frequency_cm-1": 218, "symmetry": "Ag", "allowed_in": "Raman", "gruneisen_parameter": 0.58, "slope_cm-1_per_GPa": 2.8, "kinetic_energy_and_motion": "Zr 51%, O 44%"}, {"frequency_cm-1": 229, "symmetry": "Au", "allowed_in": "infrared", "gruneisen_parameter": 0.99, "slope_cm-1_per_GPa": 5.1, "kinetic_energy_and_motion": "O 61%"}, {"frequency_cm-1": 235, "symmetry": "Eu", "allowed_in": "infrared", "gruneisen_parameter": 0.6, "slope_cm-1_per_GPa": 3.1, "kinetic_energy_and_motion": "O 75%, Zr 20%"}, {"frequency_cm-1": 246, "symmetry": "Eg", "allowed_in": "Raman", "gruneisen_parameter": 0.49, "slope_cm-1_per_GPa": 2.7, "kinetic_energy_and_motion": "O 76%, As 16%"}, {"frequency_cm-1": 252, "symmetry": "Eu", "allowed_in": "infrared", "gruneisen_parameter": 0.18, "slope_cm-1_per_GPa": 1.0, "kinetic_energy_and_motion": "O 64%, Zr 20%"}, {"frequency_cm-1": 254, "symmetry": "Eg", "allowed_in": "Raman", "gruneisen_parameter": 0.89, "slope_cm-1_per_GPa": 5.0, "kinetic_energy_and_motion": "O 62%, Zr 29%"}, {"frequency_cm-1": 254, "symmetry": "Ag", "allowed_in": "Raman", "gruneisen_parameter": 0.72, "slope_cm-1_per_GPa": 4.0, "kinetic_energy_and_motion": "O 66%, Zr 30%"}, {"frequency_cm-1": 255, "symmetry": "Au", "allowed_in": "infrared", "gruneisen_parameter": 0.16, "slope_cm-1_per_GPa": 0.9, "kinetic_energy_and_motion": "O 45%, Zr 37%, As 16%"}, {"frequency_cm-1": 269, "symmetry": "Eu", "allowed_in": "infrared", "gruneisen_parameter": 0.33, "slope_cm-1_per_GPa": 2.0, "kinetic_energy_and_motion": "O 80%; bends AsO₄ groups"}, {"frequency_cm-1": 286, "symmetry": "Au", "allowed_in": "infrared", "gruneisen_parameter": 1.13, "slope_cm-1_per_GPa": 7.2, "kinetic_energy_and_motion": "O 82%"}, {"frequency_cm-1": 291, "symmetry": "Eu", "allowed_in": "infrared", "gruneisen_parameter": 0.61, "slope_cm-1_per_GPa": 3.9, "kinetic_energy_and_motion": "O 77%; bends AsO₄ groups"}, {"frequency_cm-1": 293, "symmetry": "Eg", "allowed_in": "Raman", "gruneisen_parameter": 0.54, "slope_cm-1_per_GPa": 3.5, "kinetic_energy_and_motion": "O 63%, Zr 23%"}, {"frequency_cm-1": 320, "symmetry": "Ag", "allowed_in": "Raman", "gruneisen_parameter": 0.31, "slope_cm-1_per_GPa": 2.2, "kinetic_energy_and_motion": "O 69%, As 27%"}, {"frequency_cm-1": 322, "symmetry": "Eg", "allowed_in": "Raman", "gruneisen_parameter": 0.18, "slope_cm-1_per_GPa": 1.3, "kinetic_energy_and_motion": "O 86%; bends AsO₄ groups"}, {"frequency_cm-1": 332, "symmetry": "Ag", "allowed_in": "Raman", "gruneisen_parameter": 0.02, "slope_cm-1_per_GPa": 0.1, "kinetic_energy_and_motion": "O 90%; bends AsO₄ groups"}, {"frequency_cm-1": 346, "symmetry": "Au", "allowed_in": "infrared", "gruneisen_parameter": 0.53, "slope_cm-1_per_GPa": 4.0, "kinetic_energy_and_motion": "O 62%, Zr 25%; bends AsO₄ groups"}, {"frequency_cm-1": 350, "symmetry": "Eu", "allowed_in": "infrared", "gruneisen_parameter": 0.75, "slope_cm-1_per_GPa": 5.8, "kinetic_energy_and_motion": "O 88%; bends AsO₄ groups"}, {"frequency_cm-1": 366, "symmetry": "Eg", "allowed_in": "Raman", "gruneisen_parameter": 0.39, "slope_cm-1_per_GPa": 3.1, "kinetic_energy_and_motion": "O 82%; bends AsO₄ groups"}, {"frequency_cm-1": 373, "symmetry": "Eu", "allowed_in": "infrared", "gruneisen_parameter": 0.86, "slope_cm-1_per_GPa": 7.1, "kinetic_energy_and_motion": "O 68%, As 26%; bends AsO₄ groups"}, {"frequency_cm-1": 374, "symmetry": "Ag", "allowed_in": "Raman", "gruneisen_parameter": 1.6, "slope_cm-1_per_GPa": 13.3, "kinetic_energy_and_motion": "O 89%; bends AsO₄ groups"}, {"frequency_cm-1": 374, "symmetry": "Eg", "allowed_in": "Raman", "gruneisen_parameter": 0.82, "slope_cm-1_per_GPa": 6.9, "kinetic_energy_and_motion": "O 78%, As 19%; bends AsO₄ groups"}, {"frequency_cm-1": 380, "symmetry": "Au", "allowed_in": "infrared", "gruneisen_parameter": 0.85, "slope_cm-1_per_GPa": 7.2, "kinetic_energy_and_motion": "O 71%, Zr 20%; bends AsO₄ groups"}, {"frequency_cm-1": 394, "symmetry": "Au", "allowed_in": "infrared", "gruneisen_parameter": 0.57, "slope_cm-1_per_GPa": 5.0, "kinetic_energy_and_motion": "O 66%, As 33%; bends AsO₄ groups"}, {"frequency_cm-1": 403, "symmetry": "Ag", "allowed_in": "Raman", "gruneisen_parameter": 0.71, "slope_cm-1_per_GPa": 6.4, "kinetic_energy_and_motion": "O 79%, As 21%; bends AsO₄ groups"}, {"frequency_cm-1": 407, "symmetry": "Eu", "allowed_in": "infrared", "gruneisen_parameter": 0.76, "slope_cm-1_per_GPa": 6.9, "kinetic_energy_and_motion": "O 55%, As 34%; bends AsO₄ groups"}, {"frequency_cm-1": 421, "symmetry": "Au", "allowed_in": "infrared", "gruneisen_parameter": 1.1, "slope_cm-1_per_GPa": 10.3, "kinetic_energy_and_motion": "O 68%, As 21%; bends AsO₄ groups"}, {"frequency_cm-1": 429, "symmetry": "Ag", "allowed_in": "Raman", "gruneisen_parameter": 0.6, "slope_cm-1_per_GPa": 5.7, "kinetic_energy_and_motion": "O 57%, As 26%, Zr 17%; bends AsO₄ groups"}, {"frequency_cm-1": 447, "symmetry": "Eg", "allowed_in": "Raman", "gruneisen_parameter": 0.78, "slope_cm-1_per_GPa": 7.7, "kinetic_energy_and_motion": "O 60%, As 25%; bends AsO₄ groups"}, {"frequency_cm-1": 455, "symmetry": "Au", "allowed_in": "infrared", "gruneisen_parameter": 0.57, "slope_cm-1_per_GPa": 5.7, "kinetic_energy_and_motion": "O 66%, As 34%; bends AsO₄ groups"}, {"frequency_cm-1": 467, "symmetry": "Eg", "allowed_in": "Raman", "gruneisen_parameter": 0.52, "slope_cm-1_per_GPa": 5.4, "kinetic_energy_and_motion": "O 65%, As 29%; bends AsO₄ groups"}, {"frequency_cm-1": 488, "symmetry": "Eu", "allowed_in": "infrared", "gruneisen_parameter": 0.45, "slope_cm-1_per_GPa": 4.9, "kinetic_energy_and_motion": "O 66%, As 25%; bends AsO₄ groups"}, {"frequency_cm-1": 515, "symmetry": "Ag", "allowed_in": "Raman", "gruneisen_parameter": 0.49, "slope_cm-1_per_GPa": 5.6, "kinetic_energy_and_motion": "O 71%, As 19%; bends AsO₄ groups"}, {"frequency_cm-1": 796, "symmetry": "Eu", "allowed_in": "infrared", "gruneisen_parameter": 0.39, "slope_cm-1_per_GPa": 6.9, "kinetic_energy_and_motion": "O 84%, As 16%; stretches As–O antisymmetrically"}, {"frequency_cm-1": 805, "symmetry": "Eg", "allowed_in": "Raman", "gruneisen_parameter": 0.37, "slope_cm-1_per_GPa": 6.6, "kinetic_energy_and_motion": "O 83%, As 17%; stretches As–O antisymmetrically"}, {"frequency_cm-1": 820, "symmetry": "Au", "allowed_in": "infrared", "gruneisen_parameter": 0.2, "slope_cm-1_per_GPa": 3.7, "kinetic_energy_and_motion": "O 84%, As 16%; stretches As–O antisymmetrically"}, {"frequency_cm-1": 828, "symmetry": "Ag", "allowed_in": "Raman", "gruneisen_parameter": 0.19, "slope_cm-1_per_GPa": 3.5, "kinetic_energy_and_motion": "O 83%, As 17%; stretches As–O antisymmetrically"}, {"frequency_cm-1": 834, "symmetry": "Eu", "allowed_in": "infrared", "gruneisen_parameter": 0.3, "slope_cm-1_per_GPa": 5.5, "kinetic_energy_and_motion": "O 85%; stretches As–O antisymmetrically"}, {"frequency_cm-1": 837, "symmetry": "Eg", "allowed_in": "Raman", "gruneisen_parameter": 0.42, "slope_cm-1_per_GPa": 7.8, "kinetic_energy_and_motion": "O 85%; stretches As–O antisymmetrically"}, {"frequency_cm-1": 840, "symmetry": "Ag", "allowed_in": "Raman", "gruneisen_parameter": 0.26, "slope_cm-1_per_GPa": 4.8, "kinetic_energy_and_motion": "O 84%, As 16%; stretches As–O antisymmetrically"}, {"frequency_cm-1": 847, "symmetry": "Eg", "allowed_in": "Raman", "gruneisen_parameter": 0.26, "slope_cm-1_per_GPa": 4.9, "kinetic_energy_and_motion": "O 85%, As 15%; stretches As–O antisymmetrically"}, {"frequency_cm-1": 848, "symmetry": "Eu", "allowed_in": "infrared", "gruneisen_parameter": 0.29, "slope_cm-1_per_GPa": 5.5, "kinetic_energy_and_motion": "O 84%, As 16%; stretches As–O antisymmetrically"}, {"frequency_cm-1": 919, "symmetry": "Au", "allowed_in": "infrared", "gruneisen_parameter": 0.03, "slope_cm-1_per_GPa": 0.5, "kinetic_energy_and_motion": "O 96%; stretches As–O"}, {"frequency_cm-1": 931, "symmetry": "Eg", "allowed_in": "Raman", "gruneisen_parameter": 0.13, "slope_cm-1_per_GPa": 2.7, "kinetic_energy_and_motion": "O 98%; stretches As–O symmetrically"}, {"frequency_cm-1": 932, "symmetry": "Eu", "allowed_in": "infrared", "gruneisen_parameter": 0.16, "slope_cm-1_per_GPa": 3.3, "kinetic_energy_and_motion": "O 99%; stretches As–O symmetrically"}, {"frequency_cm-1": 960, "symmetry": "Ag", "allowed_in": "Raman", "gruneisen_parameter": 0.13, "slope_cm-1_per_GPa": 2.8, "kinetic_energy_and_motion": "O 100%; stretches As–O symmetrically"}, {"frequency_cm-1": 992, "symmetry": "Au", "allowed_in": "infrared", "gruneisen_parameter": 0.22, "slope_cm-1_per_GPa": 4.9, "kinetic_energy_and_motion": "O 89%; stretches As–O antisymmetrically"}, {"frequency_cm-1": 995, "symmetry": "Ag", "allowed_in": "Raman", "gruneisen_parameter": 0.09, "slope_cm-1_per_GPa": 2.1, "kinetic_energy_and_motion": "O 86%; stretches As–O antisymmetrically"}, {"frequency_cm-1": 1000, "symmetry": "Au", "allowed_in": "infrared", "gruneisen_parameter": 0.05, "slope_cm-1_per_GPa": 1.1, "kinetic_energy_and_motion": "O 87%; stretches As–O antisymmetrically"}], "bulk_modulus_GPa": 45, "percent_change_of_axes_for_1_percent_of_volume": {"a": 0.49, "c": 0.02}}, "structure": {"cell": {"a": 8.992, "c": 24.056}, "sites": [["Sr", "3a", 0, 0, 0], ["Zr", "6c", 0, 0, 0.1469], ["Zr", "6c", 0, 0, 0.3561], ["As", "18f", 0.0073, 0.287, 0.7477], ["O", "18f", 0.0131, 0.1811, 0.0862], ["O", "18f", 0.0019, 0.8111, 0.192], ["O", "18f", 0.0727, 0.2191, 0.4016], ["O", "18f", 0.0805, 0.216, 0.696]], "relaxed_in": "r²SCAN", "starting_structure": "a calculated one from the Materials Project"}, "ground_state": {"method": "r²SCAN", "program": "dft", "energy_above_hull_meV_per_atom": 0, "magnetic_order": "none"}, "notes_on_the_results": {"notes": ["The lines at 58, 112 and 180 cm⁻¹ move too unevenly on the two sides to have a single slope. Squeezing and stretching give Grüneisen parameters of 1.48 and −1.44 at 58 cm⁻¹; 0.80 and −0.62 at 112 cm⁻¹; 2.31 and 1.11 at 180 cm⁻¹. Any other figure for such a line is the mean of the two sides', and counts as no value.", "A separate calculation of its harmonic spectrum, by frozen waves, found no imaginary mode at its own wavevectors."]}, "run_times": {"this_property": ["r²SCAN relaxation in a fixed cell, 5 runs (35 atoms, 81 k-points): from 23 s (2 steps) to 40 s (6 steps) on 16 vCPUs (AMD EPYC), summing to 2.7 min.", "r²SCAN DFPT Γ-point phonons with their ground state, 3 runs (35 atoms, 16 k-points): 53 to 71 s each on 16 vCPUs (AMD EPYC), summing to 3.2 min.", "Together these used 94 vCPU-minutes."]}}